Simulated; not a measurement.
{"series": "A free film of a compound in the phase tetragonal (P4₂/nmc) with (101) faces, 5 layers of cations thick, at +1.5% biaxial strain, bare", "what_changes": "the compound", "about": "These values are gathered from the members' own records, and the series may have further members that aren't given here. A pair of members is compared in the methods that have both. The methods disagree on it if two put it in opposite orders, each by more than any stated margin, and it's otherwise too close to tell if one is within that margin. Signs are counted likewise. A percentage is null where the mean size is within the margin. Agreement between methods doesn't show that they're right.", "quantities": [{"quantity": "the mean surface energy of its two faces, in J/m²", "methods_and_checks": ["Single points, in VASP unless another code is named, on r²SCAN+rVV10 structures that the learned potential PET-MAD searched, at 0 K with static nuclei. One-shot HSE06 is HSE06's energy and levels on r²SCAN+rVV10's orbitals, without self-consistency. r²SCAN+rVV10's bare surface energies, as means over Wulff shapes, against 17 measured on oxides, nearly all by calorimetry on powders: 28% off on average (our mark is 25%), and 7 are too large in size; the changes between them are 79% off (mark 50%), and 37 of 49 go the right way. This missed our marks. The measurements disagree too: monoclinic ZrO2 has 3.45 J/m² by its heat of solution (Radha et al., 2009), and 1.93 by that of adsorbing water (Drazin and Castro, 2015). r²SCAN+rVV10's shifts of the outer atoms, against 18 from diffraction on TiO2, Al2O3, MgO and ZnO: 64% off on average (our mark is 40%), and 12 are too large in size; 16 of 18 have the right sign. This missed our marks. A search with twice the effort, from another seed, found a lower form, by over 0.02 J/m², in 0 of 40 bare films that keep their phase. The largest gain was 0.00 J/m², or 0% of their mean surface energy. The records give the forms so found, but a film with no such start may have missed as much."], "members": [{"member": "HfO2", "note": "A film that we count as having left this phase is 0.11 J/m² lower in r²SCAN+rVV10. Any faces with which it leaves its phase are passed over, so its faces needn't be those that it has at other thicknesses.", "r²SCAN+rVV10": 1.623, "r²SCAN": 1.372, "PBEsol": 1.291, "LDA": 1.521, "one-shot HSE06": 1.24}, {"member": "ZrO2", "note": "A film that we count as having left this phase is 0.01 J/m² lower in r²SCAN+rVV10.", "r²SCAN+rVV10": 1.537, "r²SCAN": 1.309, "PBEsol": 1.248, "LDA": 1.477, "one-shot HSE06": 1.213}, {"member": "Hf0.5Zr0.5O2", "note": "A film that we count as having left this phase is 0.06 J/m² lower in r²SCAN+rVV10.", "r²SCAN+rVV10": 1.576, "r²SCAN": 1.336, "PBEsol": 1.266, "LDA": 1.496, "one-shot HSE06": 1.224}], "agreement": {"margin": 0.02, "all methods": {"on_each_member's_sign": {"agree": 3, "disagree": 0}, "on_each_pair's_order": {"agree": 1, "disagree": 0, "too_close_to_tell": 2}}, "r²SCAN against r²SCAN+rVV10": {"on_each_member's_sign": {"agree": 3, "disagree": 0}, "on_each_pair's_order": {"agree": 3, "disagree": 0}, "mean_difference": -0.24, "mean_absolute_difference_as_percent_of_the_mean_size": 15.2, "mean_absolute_difference_in_changes_between_members_as_percent_of_their_mean_size": 26.7}, "PBEsol against r²SCAN+rVV10": {"on_each_member's_sign": {"agree": 3, "disagree": 0}, "on_each_pair's_order": {"agree": 2, "disagree": 0, "too_close_to_tell": 1}, "mean_difference": -0.31, "mean_absolute_difference_as_percent_of_the_mean_size": 19.7, "mean_absolute_difference_in_changes_between_members_as_percent_of_their_mean_size": 50.0}, "LDA against r²SCAN+rVV10": {"on_each_member's_sign": {"agree": 3, "disagree": 0}, "on_each_pair's_order": {"agree": 2, "disagree": 0, "too_close_to_tell": 1}, "mean_difference": -0.0807, "mean_absolute_difference_as_percent_of_the_mean_size": 5.1, "mean_absolute_difference_in_changes_between_members_as_percent_of_their_mean_size": 48.8}, "one-shot HSE06 against r²SCAN+rVV10": {"on_each_member's_sign": {"agree": 3, "disagree": 0}, "on_each_pair's_order": {"agree": 1, "disagree": 0, "too_close_to_tell": 2}, "mean_difference": -0.353, "mean_absolute_difference_as_percent_of_the_mean_size": 22.4, "mean_absolute_difference_in_changes_between_members_as_percent_of_their_mean_size": 68.6}}}, {"quantity": "the film's energy over the compound's usual crystal, in meV per cation", "methods_and_checks": ["Single points, in VASP unless another code is named, on r²SCAN+rVV10 structures that the learned potential PET-MAD searched, at 0 K with static nuclei. One-shot HSE06 is HSE06's energy and levels on r²SCAN+rVV10's orbitals, without self-consistency. r²SCAN+rVV10's bare surface energies, as means over Wulff shapes, against 17 measured on oxides, nearly all by calorimetry on powders: 28% off on average (our mark is 25%), and 7 are too large in size; the changes between them are 79% off (mark 50%), and 37 of 49 go the right way. This missed our marks. The measurements disagree too: monoclinic ZrO2 has 3.45 J/m² by its heat of solution (Radha et al., 2009), and 1.93 by that of adsorbing water (Drazin and Castro, 2015). r²SCAN+rVV10's shifts of the outer atoms, against 18 from diffraction on TiO2, Al2O3, MgO and ZnO: 64% off on average (our mark is 40%), and 12 are too large in size; 16 of 18 have the right sign. This missed our marks. A search with twice the effort, from another seed, found a lower form, by over 0.02 J/m², in 0 of 40 bare films that keep their phase. The largest gain was 0.00 J/m², or 0% of their mean surface energy. The records give the forms so found, but a film with no such start may have missed as much."], "members": [{"member": "HfO2", "note": "A film that we count as having left this phase is 0.11 J/m² lower in r²SCAN+rVV10. Any faces with which it leaves its phase are passed over, so its faces needn't be those that it has at other thicknesses.", "r²SCAN+rVV10": 604.8, "r²SCAN": 548.0, "PBEsol": 515.8, "LDA": 574.9, "one-shot HSE06": 519.8}, {"member": "ZrO2", "note": "A film that we count as having left this phase is 0.01 J/m² lower in r²SCAN+rVV10.", "r²SCAN+rVV10": 520.8, "r²SCAN": 468.9, "PBEsol": 457.5, "LDA": 513.4, "one-shot HSE06": 463.0}, {"member": "Hf0.5Zr0.5O2", "note": "A film that we count as having left this phase is 0.06 J/m² lower in r²SCAN+rVV10.", "r²SCAN+rVV10": 561.8, "r²SCAN": 507.4, "PBEsol": 485.4, "LDA": 543.0, "one-shot HSE06": 490.0}], "agreement": {"margin": 3.0, "all methods": {"on_each_member's_sign": {"agree": 3, "disagree": 0}, "on_each_pair's_order": {"agree": 3, "disagree": 0}}, "r²SCAN against r²SCAN+rVV10": {"on_each_member's_sign": {"agree": 3, "disagree": 0}, "on_each_pair's_order": {"agree": 3, "disagree": 0}, "mean_difference": -54.4, "mean_absolute_difference_as_percent_of_the_mean_size": 9.7, "mean_absolute_difference_in_changes_between_members_as_percent_of_their_mean_size": 5.8}, "PBEsol against r²SCAN+rVV10": {"on_each_member's_sign": {"agree": 3, "disagree": 0}, "on_each_pair's_order": {"agree": 3, "disagree": 0}, "mean_difference": -76.2, "mean_absolute_difference_as_percent_of_the_mean_size": 13.6, "mean_absolute_difference_in_changes_between_members_as_percent_of_their_mean_size": 30.6}, "LDA against r²SCAN+rVV10": {"on_each_member's_sign": {"agree": 3, "disagree": 0}, "on_each_pair's_order": {"agree": 3, "disagree": 0}, "mean_difference": -18.7, "mean_absolute_difference_as_percent_of_the_mean_size": 3.3, "mean_absolute_difference_in_changes_between_members_as_percent_of_their_mean_size": 26.8}, "one-shot HSE06 against r²SCAN+rVV10": {"on_each_member's_sign": {"agree": 3, "disagree": 0}, "on_each_pair's_order": {"agree": 3, "disagree": 0}, "mean_difference": -71.5, "mean_absolute_difference_as_percent_of_the_mean_size": 12.7, "mean_absolute_difference_in_changes_between_members_as_percent_of_their_mean_size": 32.4}}}, {"quantity": "the film's gap, in eV", "methods_and_checks": ["Single points, in VASP unless another code is named, on r²SCAN+rVV10 structures that the learned potential PET-MAD searched, at 0 K with static nuclei. One-shot HSE06 is HSE06's energy and levels on r²SCAN+rVV10's orbitals, without self-consistency. The crystals' ionisation energies in HSE06, one-shot or self-consistent, against 9 from photoemission on oxides and GaN: 7% off on average (our mark is 10%), and 3 are too large in size; the changes between them are 71% off (mark 50%), and 24 of 27 go the right way. This missed our marks. A search with twice the effort, from another seed, found a lower form, by over 0.02 J/m², in 0 of 40 bare films that keep their phase. The largest gain was 0.00 J/m², or 0% of their mean surface energy. The records give the forms so found, but a film with no such start may have missed as much. One-shot gaps are wider than self-consistent ones by 10% in TiO2, 32% in CeO2, and within 5% of them in our other compounds that had both."], "members": [{"member": "HfO2", "note": "A film that we count as having left this phase is 0.11 J/m² lower in r²SCAN+rVV10. Any faces with which it leaves its phase are passed over, so its faces needn't be those that it has at other thicknesses.", "r²SCAN+rVV10": 4.64, "one-shot HSE06": 5.87}, {"member": "ZrO2", "note": "A film that we count as having left this phase is 0.01 J/m² lower in r²SCAN+rVV10.", "r²SCAN+rVV10": 4.31, "one-shot HSE06": 5.53}, {"member": "Hf0.5Zr0.5O2", "note": "A film that we count as having left this phase is 0.06 J/m² lower in r²SCAN+rVV10.", "r²SCAN+rVV10": 4.36, "one-shot HSE06": 5.57}], "agreement": {"margin": 0.05, "one-shot HSE06 against r²SCAN+rVV10": {"on_each_member's_sign": {"agree": 3, "disagree": 0}, "on_each_pair's_order": {"agree": 2, "disagree": 0, "too_close_to_tell": 1}, "mean_difference": 1.22, "mean_absolute_difference_as_percent_of_the_mean_size": 27.5, "mean_absolute_difference_in_changes_between_members_as_percent_of_their_mean_size": 6.1}}}, {"quantity": "the crystal's ionisation energy through the film's faces, as their mean, in eV", "methods_and_checks": ["Single points, in VASP unless another code is named, on r²SCAN+rVV10 structures that the learned potential PET-MAD searched, at 0 K with static nuclei. One-shot HSE06 is HSE06's energy and levels on r²SCAN+rVV10's orbitals, without self-consistency. The crystals' ionisation energies in HSE06, one-shot or self-consistent, against 9 from photoemission on oxides and GaN: 7% off on average (our mark is 10%), and 3 are too large in size; the changes between them are 71% off (mark 50%), and 24 of 27 go the right way. This missed our marks. A search with twice the effort, from another seed, found a lower form, by over 0.02 J/m², in 0 of 40 bare films that keep their phase. The largest gain was 0.00 J/m², or 0% of their mean surface energy. The records give the forms so found, but a film with no such start may have missed as much. One-shot gaps are wider than self-consistent ones by 10% in TiO2, 32% in CeO2, and within 5% of them in our other compounds that had both."], "members": [{"member": "HfO2", "note": "A film that we count as having left this phase is 0.11 J/m² lower in r²SCAN+rVV10. Any faces with which it leaves its phase are passed over, so its faces needn't be those that it has at other thicknesses.", "r²SCAN+rVV10": 7.71, "one-shot HSE06": 8.41}, {"member": "ZrO2", "note": "A film that we count as having left this phase is 0.01 J/m² lower in r²SCAN+rVV10.", "r²SCAN+rVV10": 7.48, "one-shot HSE06": 8.18}, {"member": "Hf0.5Zr0.5O2", "note": "A film that we count as having left this phase is 0.06 J/m² lower in r²SCAN+rVV10.", "r²SCAN+rVV10": 7.55, "one-shot HSE06": 8.25}], "agreement": {"margin": 0.05, "one-shot HSE06 against r²SCAN+rVV10": {"on_each_member's_sign": {"agree": 3, "disagree": 0}, "on_each_pair's_order": {"agree": 3, "disagree": 0}, "mean_difference": 0.7, "mean_absolute_difference_as_percent_of_the_mean_size": 9.2, "mean_absolute_difference_in_changes_between_members_as_percent_of_their_mean_size": 0.0}}}, {"quantity": "the mean surface stress, in N/m", "methods_and_checks": ["Single points, in VASP unless another code is named, on r²SCAN+rVV10 structures that the learned potential PET-MAD searched, at 0 K with static nuclei. One-shot HSE06 is HSE06's energy and levels on r²SCAN+rVV10's orbitals, without self-consistency. It hasn't been checked against measurements. A search with twice the effort, from another seed, found a lower form, by over 0.02 J/m², in 0 of 40 bare films that keep their phase. The largest gain was 0.00 J/m², or 0% of their mean surface energy. The records give the forms so found, but a film with no such start may have missed as much."], "members": [{"member": "HfO2", "note": "A film that we count as having left this phase is 0.11 J/m² lower in r²SCAN+rVV10. Any faces with which it leaves its phase are passed over, so its faces needn't be those that it has at other thicknesses.", "r²SCAN+rVV10": 2.34}, {"member": "ZrO2", "note": "A film that we count as having left this phase is 0.01 J/m² lower in r²SCAN+rVV10.", "r²SCAN+rVV10": 3.07}, {"member": "Hf0.5Zr0.5O2", "note": "A film that we count as having left this phase is 0.06 J/m² lower in r²SCAN+rVV10.", "r²SCAN+rVV10": 2.67}]}]}